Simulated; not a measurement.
{"formula": "Sr2PtSnO6", "space_group": "P2_1/c", "property": "Bader charges", "method": {"name": "r²SCAN, with Bader's analysis of the density", "program": "our DFT code", "known_error": "In our tests on over 100 crystals, our DFT code's and VASP's mean charges of an element differed by 0.01 e in the median, and by about 0.3 e at most, in perchlorates, where our DFT code's match a calculation with all the electrons."}, "notes": ["A Bader charge is not an oxidation state: in a salt it's usually smaller, and in an alloy it also counts how the atoms share the space.", "Our own script averages the atoms' charges, and gives any maximum of the density on a bond between two like atoms of a non-metal or metalloid to those atoms.", "The values leave out spin–orbit coupling.", "The remaining notes are on the crystal's structure and ground state.", "In our tests on compounds of Rh, Ir, Pd, Pt or Au with oxygen or a halogen, the gap in r²SCAN was typically 30 to 50% narrower than HSE06's, which may itself be too wide."], "structure": {"cell": {"a": 5.677, "b": 5.655, "c": 9.794, "beta": 125.27}, "sites": [["Sr", "4e", 0.2429, 0.0323, 0.7491], ["Pt", "2a", 0, 0, 0], ["Sn", "2d", 0.5, 0, 0.5], ["O", "4e", 0.1748, 0.2162, 0.462], ["O", "4e", 0.2453, 0.7132, 0.4616], ["O", "4e", 0.3209, 0.0115, 0.2483]], "relaxed_in": "r²SCAN", "starting_structure": "a calculated one from the Alexandria database"}, "values": {"mean_charges_e": {"Sr": 1.63, "Pt": 1.63, "Sn": 2.56, "O": -1.24}, "mean_basin_volumes_Å3": {"Sr": 15.5, "Pt": 12.3, "Sn": 9.6, "O": 12.6}}, "ground_state": {"method": "r²SCAN", "program": "our DFT code", "energy_above_hull_meV_per_atom": 31, "magnetic_order": "none"}, "run_times": {"this_property": ["Our DFT code, r²SCAN single point with Bader charges (20 atoms, 150 k-points): 11 s on 16 vCPUs (AMD EPYC)."]}}